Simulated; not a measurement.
{"material": "amorphous SiO₂/largely crystalline HfO₂ with an oxide layer of 75% Te and 25% Dy", "family": "dipole layers between amorphous silica and largely crystalline hafnia", "design": {"dopant": "Te", "codopant": "Dy", "share": 25}, "added_cations_1e14_per_cm2": {"Dy": 1.81, "Te": 5.44}, "method": "Learned potentials made this structure. NEP89 quenched the two films, and PET-MAD relaxed them, and then, with every mass set to 25 u, melted the middle of the stack at 5000 K, held it at 3200 K for 4.5 ps, cooled it to 1400 K in 9 ps and then to 100 K, and relaxed it. r²SCAN in our DFT code at 500 eV (PAW, Γ point, dipole correction) then relaxed it for up to 12 steps, towards 0.12 eV/Å. Atoms tagged 0 stayed where the potentials put them, and those tagged 2 moved as one body. The undoped stacks' and crystalline oxides' values were calculated beforehand in our DFT code, with the same PAW files. A threshold shift is the vacuum step of a blank, which is the same stack with a layer of HfO₂, less this stack's. The learned potential is poor for open 4f shells, so it melted Y in place of Dy, and only the DFT relaxation tells the two apart. There Dy is trivalent, with its 4f electrons held in the core, so their levels are left out of the gap.", "check_against_measurements": "This method missed its check: for six elements, differences between mean shifts were 0.32 V off, where 0.25 was allowed and predicting no change gives 0.44. That supports a large change's direction, and not its size. The other quantities are unchecked. Measured with Dy alone, in other stacks: about −0.25 V from a 1 nm cap, of which an unknown share reached the interface (Van Elshocht et al., Journal of Vacuum Science and Technology B 27, 209, 2009). No measured shift was compared for Te.", "limits": "There is no silicon channel, gate metal or fixed charge, and the layer was put at the interface by hand. The potentials have no explicit long-range electrostatics. PET-MAD's energies favour large dipoles more than r²SCAN's do, so it probably exaggerates differences between layers. The slab's free faces can set its gap. The melt's height is fixed by an assumed volume for each oxide, which the added thickness mostly repeats.", "note": "This is one small glass. Its step scatters from glass to glass by 0.6 to 1.2 V, depending on the layer, so only the mean of many is a prediction. A state's shares are as our DFT code divides it among the atoms, and another division would give other shares.", "caution": "Some of these results are doubtful; see the notes after them.", "zero_of_the_shifts": "The blank only adds HfO₂ to HfO₂, which should shift nothing, yet its vacuum step lies 0.26 ± 0.05 V from that of the stack with no layer, for an unknown cause. So the zero of these shifts is unsure by about that much, and those from the blank were mostly more negative than the measured ones.", "threshold_shift_of_all_cells_V": {"mean": -0.775, "standard_error": 0.076, "cells": 127, "mean_from_the_stack_with_no_layer": -0.503}, "r2SCAN": {"vacuum_step_hafnia_less_silica_eV": 1.0, "slab_gap_eV": 1.997, "highest_filled_state_shares": {"Si": 0.0, "O": 0.95, "Hf": 0.05, "Dy": 0.0, "Te": 0.0}, "lowest_empty_state_shares": {"Si": 0.04, "O": 0.48, "Hf": 0.0, "Dy": 0.0, "Te": 0.48}, "threshold_shift_V": -2.373, "largest_force_left_eV_per_angstrom": 0.115, "dopants": {"Dy": {"effective_coordination_number": 4.73, "oxygen_bond_angstrom": 2.231, "share_of_its_oxygens_on_Si": 0.1, "share_of_its_oxygens_on_Hf": 0.7}, "Te": {"effective_coordination_number": 3.24, "oxygen_bond_angstrom": 1.914, "share_of_its_oxygens_on_Si": 0.41, "share_of_its_oxygens_on_Hf": 0.29}}, "Si_O_Si_bridges": 43, "oxygens_on_one_Si": 10, "O_O_bonds": 0}, "structure_from_the_learned_potentials": {"cell_angstrom": [10.5, 10.5, 30.0], "elements": "Si Si Si O Si O Si O O O O Si Si Si Si O O Si O Si Si O O Si O Si O O Si O O Si O Si O Si Si O Si Si Si O O O O O O O O Si O O O O Si O O O O O O O O O O O O O O O O O O Hf Hf O O O O O O O O O Hf O O O O O O O O Hf O O O Hf O Hf O O Hf O Hf Hf Hf O O O Hf O O Hf Hf O O Hf O O Hf Hf O O O Hf Hf O O Hf Hf O Hf O O O O Hf Hf O O Hf O O Dy O Dy O O Te Te O O Te O O Te O O O O Te O O Te O O", "tags": "10111100011101110101110110100110100001000111000001010100100100000101011121111211211122212221211122121122112222222211222211212111121121211212122111111111111111111111111", "positions_angstrom": [[3.213, 5.537, 11.233], [4.583, 10.281, 6.261], [8.359, 7.729, 12.006], [8.781, 9.341, 12.015], [8.107, 0.036, 11.076], [2.68, 4.25, 14.045], [7.96, 3.932, 8.646], [3.571, 0.845, 5.503], [2.392, 4.998, 7.765], [0.807, 0.229, 11.662], [5.834, 7.201, 9.718], [3.23, 7.572, 13.275], [2.43, 1.911, 6.02], [0.506, 1.469, 12.68], [4.246, 2.558, 10.616], [3.077, 1.357, 10.21], [4.439, 0.126, 7.864], [1.574, 5.318, 13.498], [9.932, 1.533, 7.519], [8.961, 5.171, 13.786], [8.67, 2.966, 11.628], [6.727, 7.776, 12.062], [4.771, 2.489, 9.042], [5.883, 8.458, 10.794], [3.881, 4.078, 10.975], [3.667, 1.329, 8.665], [3.116, 6.402, 9.868], [2.744, 3.464, 5.592], [8.448, 7.494, 6.818], [4.263, 1.797, 14.54], [10.26, 2.621, 11.802], [3.612, 7.319, 6.548], [1.736, 5.324, 11.872], [7.721, 10.218, 6.079], [0.664, 5.128, 5.899], [2.115, 6.365, 8.596], [6.062, 6.389, 8.286], [8.375, 4.908, 15.241], [2.249, 4.91, 6.14], [8.604, 1.15, 8.373], [9.87, 1.815, 5.915], [1.922, 1.876, 13.311], [5.682, 8.832, 17.026], [8.959, 7.074, 10.635], [9.361, 3.34, 5.578], [0.924, 1.578, 5.45], [7.606, 2.42, 8.188], [9.434, 7.773, 8.095], [8.337, 8.736, 5.777], [10.076, 7.446, 9.515], [4.711, 6.505, 7.426], [0.411, 8.714, 10.094], [7.852, 10.403, 7.692], [8.294, 4.039, 12.791], [9.651, 4.77, 6.322], [9.295, 4.494, 7.894], [0.638, 6.276, 9.232], [6.132, 10.405, 5.734], [3.072, 6.178, 5.492], [8.73, 6.737, 13.244], [4.128, 8.732, 5.962], [7.008, 7.414, 7.512], [8.808, 6.131, 5.987], [6.715, 4.896, 8.276], [2.352, 7.602, 7.558], [7.905, 1.492, 11.871], [8.712, 0.802, 5.336], [6.834, 9.774, 10.404], [2.51, 1.845, 7.647], [9.014, 0.627, 9.845], [8.303, 3.731, 10.239], [2.112, 8.491, 12.41], [8.603, 1.716, 24.591], [2.828, 6.764, 20.538], [7.453, 8.33, 18.077], [7.849, 7.385, 16.366], [6.096, 10.466, 13.686], [8.573, 3.467, 22.636], [1.491, 0.523, 16.584], [9.449, 1.323, 16.502], [0.918, 8.702, 24.664], [4.089, 8.719, 20.902], [8.927, 7.008, 18.694], [7.668, 1.864, 19.853], [4.727, 5.204, 23.12], [8.606, 8.708, 24.6], [8.57, 10.456, 22.644], [2.226, 3.048, 18.44], [5.847, 3.458, 22.824], [3.357, 1.709, 24.603], [8.576, 6.966, 22.635], [4.777, 1.8, 20.987], [0.603, 6.961, 22.835], [3.241, 3.261, 20.451], [8.587, 9.981, 18.29], [9.895, 5.231, 21.015], [3.358, 8.7, 24.591], [7.317, 6.958, 24.217], [9.887, 1.792, 21.018], [9.983, 5.212, 23.122], [7.145, 4.688, 20.335], [3.804, 6.707, 18.771], [7.311, 3.462, 24.217], [3.324, 6.938, 22.643], [9.032, 5.604, 17.093], [2.362, 9.925, 20.917], [9.983, 8.707, 23.134], [3.317, 10.461, 22.646], [3.318, 3.449, 22.637], [3.356, 5.195, 24.597], [9.984, 1.71, 23.129], [0.916, 1.71, 24.659], [0.914, 5.21, 24.655], [7.314, 10.46, 24.225], [4.67, 9.03, 18.835], [0.253, 0.367, 18.89], [0.595, 3.46, 22.838], [2.068, 10.456, 24.234], [6.168, 8.705, 24.648], [0.596, 10.457, 22.851], [8.774, 3.628, 20.315], [5.65, 5.463, 19.398], [6.162, 5.209, 24.646], [4.753, 3.556, 19.105], [8.604, 5.216, 24.587], [10.138, 7.087, 20.294], [5.767, 1.647, 19.222], [8.149, 9.86, 15.198], [2.658, 9.537, 18.975], [2.066, 6.952, 24.227], [8.895, 0.256, 20.269], [1.165, 6.841, 19.112], [4.726, 1.709, 23.126], [9.431, 8.9, 20.89], [6.164, 1.715, 24.65], [1.382, 8.263, 21.083], [2.243, 1.399, 20.42], [4.734, 8.704, 23.124], [2.315, 1.079, 18.341], [5.842, 10.459, 22.84], [4.284, 0.682, 18.191], [2.067, 3.456, 24.225], [5.849, 6.954, 22.826], [4.457, 5.331, 21.033], [2.026, 5.204, 17.952], [9.161, 4.151, 18.437], [6.358, 8.49, 15.023], [0.389, 5.6, 16.654], [2.103, 4.896, 20.311], [2.645, 2.663, 15.086], [1.983, 9.507, 10.829], [4.508, 9.144, 11.249], [5.046, 1.868, 11.846], [8.393, 1.161, 14.919], [10.009, 0.97, 13.873], [6.272, 5.14, 17.373], [5.848, 3.749, 16.176], [6.384, 2.275, 17.18], [2.113, 6.719, 14.122], [6.284, 10.094, 19.441], [0.066, 4.92, 13.804], [4.443, 0.395, 13.033], [6.189, 7.451, 19.317], [4.268, 8.386, 14.15], [10.307, 10.164, 17.158], [3.999, 6.476, 12.3], [3.893, 3.8, 16.331]]}, "structure_after_r2SCAN": {"cell_angstrom": [10.5, 10.5, 30.0], "elements": "Si Si Si O Si O Si O O O O Si Si Si Si O O Si O Si Si O O Si O Si O O Si O O Si O Si O Si Si O Si Si Si O O O O O O O O Si O O O O Si O O O O O O O O O O O O O O O O O O Hf Hf O O O O O O O O O Hf O O O O O O O O Hf O O O Hf O Hf O O Hf O Hf Hf Hf O O O Hf O O Hf Hf O O Hf O O Hf Hf O O O Hf Hf O O Hf Hf O Hf O O O O Hf Hf O O Hf O O Dy O Dy O O Te Te O O Te O O Te O O O O Te O O Te O O", "tags": "10111100011101110101110110100110100001000111000001010100100100000101011121111211211122212221211122121122112222222211222211212111121121211212122111111111111111111111111", "positions_angstrom": [[3.18, 5.561, 11.227], [4.583, 10.281, 6.261], [8.33, 7.728, 11.978], [8.757, 9.337, 11.98], [8.076, 0.031, 11.057], [2.652, 4.268, 13.949], [7.96, 3.932, 8.646], [3.571, 0.845, 5.503], [2.392, 4.998, 7.765], [0.846, 0.212, 11.664], [5.847, 7.174, 9.711], [3.193, 7.583, 13.25], [2.43, 1.911, 6.02], [0.494, 1.458, 12.664], [4.212, 2.584, 10.609], [3.056, 1.383, 10.199], [4.439, 0.126, 7.864], [1.529, 5.339, 13.459], [9.932, 1.533, 7.519], [8.933, 5.169, 13.751], [8.666, 2.957, 11.608], [6.699, 7.786, 12.036], [4.771, 2.489, 9.042], [5.844, 8.454, 10.768], [3.832, 4.106, 10.923], [3.667, 1.329, 8.665], [3.108, 6.433, 9.861], [2.744, 3.464, 5.592], [8.448, 7.494, 6.818], [4.189, 1.824, 14.54], [10.249, 2.592, 11.751], [3.612, 7.319, 6.548], [1.689, 5.373, 11.826], [7.721, 10.218, 6.079], [0.664, 5.128, 5.899], [2.115, 6.365, 8.596], [6.062, 6.389, 8.286], [8.328, 4.923, 15.194], [2.249, 4.91, 6.14], [8.604, 1.15, 8.373], [9.87, 1.815, 5.915], [1.889, 1.896, 13.315], [5.626, 8.931, 16.914], [8.934, 7.078, 10.602], [9.361, 3.34, 5.578], [0.924, 1.578, 5.45], [7.606, 2.42, 8.188], [9.434, 7.773, 8.095], [8.337, 8.736, 5.777], [10.077, 7.434, 9.515], [4.711, 6.505, 7.426], [0.429, 8.69, 10.072], [7.852, 10.403, 7.692], [8.273, 4.029, 12.76], [9.651, 4.77, 6.322], [9.295, 4.494, 7.894], [0.628, 6.257, 9.204], [6.132, 10.405, 5.734], [3.072, 6.178, 5.492], [8.727, 6.725, 13.188], [4.128, 8.732, 5.962], [7.008, 7.414, 7.512], [8.808, 6.131, 5.987], [6.715, 4.896, 8.276], [2.352, 7.602, 7.558], [7.868, 1.5, 11.816], [8.712, 0.802, 5.336], [6.799, 9.777, 10.384], [2.51, 1.845, 7.647], [9.008, 0.604, 9.83], [8.307, 3.739, 10.224], [2.086, 8.456, 12.332], [8.53, 1.813, 24.472], [2.77, 6.87, 20.431], [7.402, 8.42, 17.989], [7.773, 7.45, 16.269], [6.03, 10.535, 13.641], [8.5, 3.564, 22.517], [1.457, 0.604, 16.469], [9.425, 1.389, 16.415], [0.846, 8.799, 24.545], [4.021, 8.812, 20.772], [8.878, 7.111, 18.593], [7.61, 1.97, 19.706], [4.655, 5.301, 23.002], [8.534, 8.805, 24.481], [8.498, 10.552, 22.525], [2.196, 3.141, 18.28], [5.775, 3.555, 22.705], [3.285, 1.806, 24.484], [8.503, 7.063, 22.516], [4.724, 1.892, 20.852], [0.53, 7.058, 22.716], [3.188, 3.358, 20.342], [8.559, 10.065, 18.161], [9.833, 5.316, 20.892], [3.286, 8.796, 24.472], [7.244, 7.054, 24.098], [9.815, 1.873, 20.891], [9.91, 5.309, 23.003], [7.096, 4.789, 20.184], [3.722, 6.774, 18.64], [7.239, 3.559, 24.098], [3.251, 7.035, 22.524], [9.002, 5.693, 17.032], [2.286, 10.032, 20.812], [9.91, 8.804, 23.014], [3.245, 10.558, 22.527], [3.246, 3.546, 22.518], [3.284, 5.292, 24.478], [9.911, 1.807, 23.01], [0.844, 1.807, 24.54], [0.841, 5.307, 24.536], [7.242, 10.556, 24.106], [4.609, 9.135, 18.731], [0.217, 0.459, 18.781], [0.523, 3.557, 22.719], [1.995, 10.553, 24.115], [6.095, 8.802, 24.529], [0.524, 10.554, 22.732], [8.719, 3.715, 20.213], [5.585, 5.545, 19.282], [6.089, 5.306, 24.527], [4.696, 3.649, 18.976], [8.531, 5.313, 24.468], [10.074, 7.186, 20.218], [5.71, 1.75, 19.102], [8.094, 9.929, 15.129], [2.596, 9.642, 18.863], [1.994, 7.049, 24.108], [8.808, 0.352, 20.165], [1.096, 6.925, 19.033], [4.654, 1.806, 23.007], [9.372, 9.004, 20.763], [6.092, 1.812, 24.531], [1.325, 8.369, 20.975], [2.182, 1.511, 20.295], [4.662, 8.8, 23.005], [2.265, 1.179, 18.237], [5.77, 10.556, 22.721], [4.236, 0.784, 18.058], [1.994, 3.553, 24.106], [5.776, 7.051, 22.707], [4.395, 5.434, 20.904], [1.981, 5.311, 17.875], [9.127, 4.219, 18.321], [6.317, 8.559, 14.972], [0.34, 5.7, 16.541], [2.049, 4.983, 20.182], [2.585, 2.753, 15.084], [1.992, 9.505, 10.795], [4.435, 9.09, 11.132], [4.992, 1.939, 11.865], [8.36, 1.217, 14.873], [9.949, 0.953, 13.802], [6.216, 5.206, 17.239], [5.832, 3.831, 16.042], [6.356, 2.367, 17.039], [2.062, 6.738, 14.084], [6.247, 10.181, 19.315], [0.033, 4.894, 13.751], [4.371, 0.503, 13.078], [6.103, 7.54, 19.18], [4.21, 8.44, 14.093], [10.286, 10.228, 17.078], [3.979, 6.466, 12.304], [3.876, 3.856, 16.206]]}, "notes_on_the_results": {"known_limit": "Where our DFT code holds a lanthanide's 4f shell in the core, it uses pslibrary's PAW files with an added f projector. That projector was set by agreement with VASP, so a repeat in VASP isn't wholly independent. "}, "run_times": ["melt and quench of 2 cells with the learned potential PET-MAD, 64 runs (167 atoms): 2,079 to 9,464 s each on 4 vCPUs (AMD EPYC, Intel Xeon).", "r²SCAN relaxation in our DFT code, 127 runs (167 atoms): 166 to 764 s each on 16 vCPUs (AMD EPYC, Intel Xeon).", "HSE06 single point in our DFT code, 4 runs (167 atoms): 463 to 773 s each on 16 vCPUs (AMD EPYC)."]}